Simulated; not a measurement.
{"material": "amorphous Ga₂Si₂O₇ on monolayer WSe₂", "family": "amorphous insulators on monolayer channels", "design": {"channel": "WSe2", "host": "Ga", "guest": "Si", "share": 0.5, "nitrogen": 0}, "what": "band alignment of amorphous Ga₂Si₂O₇ and monolayer WSe₂, as the mean of 16 stacks", "method": "A stack is periodic, with one perfect trigonal prismatic sheet of 12 formula units between the two faces of a film of the insulator. The film was melted and quenched alone by the learned potential PET-MAD, with every mass set to 25 u, and four hydrogens on each face, which extra anions balance (two H₂O in an oxide). Restraints kept it within 21 Å, the anions apart, and each hydrogen on an anion near its face. That potential, with D3's dispersion, laid the sheet on the film and set the stack's height. Then r²SCAN+rVV10 relaxed its atoms for up to about eight steps at Γ, and r²SCAN at one other k-point lined up the sheet and the film's middle by the potentials at their atoms. The insulator's edges are medians over 6 cells of the glass alone, which PET-MAD quenched and r²SCAN relaxed. They are from PBE0 with 1/ε∞ of exact exchange, in one snapshot of PET-MAD's zero-point and 300 K vibrations. The sheet is cut from the 2H crystal, as r²SCAN+rVV10 relaxes that. Its edges are the free sheet's in HSE06, each moved as spin–orbit coupling moves r²SCAN's. The code is our DFT code, but for the crystal, the spin–orbit shifts and the glass's ε∞, which are VASP's. The optical permittivity is from r²SCAN in VASP.", "check_against_measurements": {"summary": "This method failed its check, against 20 barriers for holes by photoemission on MoS₂ and WS₂ of one or more layers. A change of insulator was 1.31 eV off (root mean square), where 0.5 was allowed and predicting no change gives 1.28. The values were 1.0 eV off, and the worst, one each of TiO₂ and ZnO, 2.5 eV. Three changes of channel on silica were 0.95 eV off, against 0.57. Six conduction edges by internal photoemission were from 0.4 eV too low to 1.4 eV too high. These figures are from before hydrogen was tethered to the anions in the melt. The channel's gap, which the barrier for electrons subtracts, is unchecked, as are the density, the permittivity and the bonds.", "properties": {}}, "caveats": ["The barriers rest on the dipoles of the film's faces, which the potential and the assumed amount of hydrogen set, and the standard errors leave that out. The potential feels no long-range field, and nothing keeps a film unpolarised. So a stack's barriers are for the film's middle, between faces whose own can differ by 2 eV. An insulator that is grown on a sheet may meet it quite differently, and its screening of the sheet's gap isn't included.", "A stack has a gap if r²SCAN gives it over 0.3 eV at its one k-point. The others are averaged in, and the mean is unsound if they are the majority.", "By our own rule, a cell is partly crystallised if its cations' strongest Bragg peak is over half a perfect crystal's. Glassy ones have 0.15 to 0.4 of it, and some lie between.", "The hybrid's gaps of these glasses can miss those of real films by about 2 eV either way. Silica's is 9.9 eV against a measured 8.9 (Afanas'ev and Stesmans, 2000).", "The quick quench leaves defects in some films, such as molecules of water, or silicon with under four anions."], "against_photoemission": "This very pair wasn't compared. In the check's SiO₂ on multilayer WSe₂, the insulator's conduction edge over the channel's valence edge is 0.41 eV below one group's measured value. This design may miss by another amount.", "percent_of_stacks_with_a_gap": 100.0, "channel_gap_ev": 1.763, "values": {"electron_barrier_ev": 0.275, "hole_barrier_ev": 4.8, "insulator_gap_ev": 6.837, "density_g_cm3": 3.171, "optical_permittivity": 2.478}, "standard_errors_of_sampling": {"electron_barrier_ev": 0.132, "hole_barrier_ev": 0.153, "insulator_gap_ev": 0.09, "density_g_cm3": 0.042, "optical_permittivity": 0.021}, "standard_deviation_between_stacks_ev": 0.42, "with_the_glass_edges_from": {"r2scan": {"electron_barrier_ev": -0.837, "hole_barrier_ev": 2.734}, "hse06": {"electron_barrier_ev": -0.472, "hole_barrier_ev": 3.574}, "dielectric_dependent_pbe0_at_rest": {"electron_barrier_ev": 0.407, "hole_barrier_ev": 5.064}}, "partly_crystallised_but_counted_with_the_rest": {"stacks": "0 of 16", "cells_of_the_glass": "0 of 6"}, "estimate_for_four_sheets": {"how": "No such stack was calculated. Four free sheets' edges are placed by the potentials at their outermost sheet's atoms, in the monolayer's line-up. They are from a 6×6 k-mesh, which can widen the gap by about 0.1 eV.", "electron_barrier_ev": 0.391, "hole_barrier_ev": 4.857, "channel_gap_ev": 1.59}, "definitions": "The barrier for holes is the channel's valence edge less the insulator's, and that for electrons is the insulator's conduction edge less the channel's. By our own rule, the glass's valence edge passes over one filled level for every 20 anions, which in oxides usually puts it 0.2 to 0.7 eV under the highest, and with nitrogen can put it further. Its conduction edge passes over up to as many empty levels that are spread over fewer than ten atoms.", "run_times": ["r²SCAN and HSE06 on the channel in our DFT code, 2 runs (3 to 12 atoms): 24 to 45 s each on 16 vCPUs (AMD EPYC, Intel Xeon).", "melt, quench and vibrations of the glass with PET-MAD, 6 runs (121 atoms): 2,472 to 2,570 s each on 4 vCPUs (AMD EPYC).", "r²SCAN relaxation of the glass in our DFT code, 6 runs (121 atoms): 271 to 536 s each on 16 vCPUs (AMD EPYC, Intel Xeon).", "levels of the glass in our DFT code, once with HSE06 and twice with dielectric-dependent PBE0, 6 runs (121 atoms): 306 to 722 s each on 16 vCPUs (AMD EPYC).", "melt and quench of the film with PET-MAD, 16 runs (155 atoms): 1,133 to 2,859 s each on 4 vCPUs (AMD EPYC, Intel Xeon).", "relaxation of the sheet on the film with PET-MAD and D3, 16 runs (191 atoms): 289 to 915 s each on 4 vCPUs (AMD EPYC, Intel Xeon).", "r²SCAN+rVV10 relaxation of the stack in our DFT code, 16 runs (191 atoms): 80 to 355 s each on 16 vCPUs (AMD EPYC, Intel Xeon)."]}